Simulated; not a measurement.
{"formula": "Ba2CaAl2As4", "space_group": "C2/m", "property": "point defect", "of": {"defect": "C on As's site", "site": ["As", "4i", 0.2106, 0, 0.181]}, "method": {"name": "HSE06 supercell at one k-point, with the atoms held where r²SCAN+rVV10 left them after a search in PBEsol, and corrected for its size", "program": "VASP 6.6.1, with our DFT code for the band gap and the permittivities, and pydefect 0.10.1 for the correction"}, "notes": ["Only the nearest neighbours are listed, so longer bonds may be left out.", "A shallow level's depth isn't the hybrid's own, since the model takes its mass and permittivity from the study in r²SCAN."], "caution": "Some of these results are doubtful; see the notes after them.", "values": {"host_band_gap_eV": 0.84, "stable_charges": [0, -1], "transition_levels": [{"charges": "0/-1", "above_valence_band_eV": 0.04, "below_conduction_band_eV": 0.8, "kind": "shallow acceptor"}]}, "structure": {"cell": {"a": 15.914, "b": 4.129, "c": 7.767, "beta": 109.65}, "sites": [["Ba", "4i", 0.1235, 0, 0.5445], ["Ca", "2a", 0, 0, 0], ["Al", "4i", 0.3296, 0, 0.0231], ["As", "4i", 0.2106, 0, 0.181], ["As", "4i", 0.475, 0, 0.2502]], "relaxed_in": "r²SCAN+rVV10", "starting_structure": "a calculated one from the Alexandria database"}, "ground_state": {"method": "r²SCAN+rVV10", "program": "our DFT code", "energy_above_hull_meV_per_atom": 5, "magnetic_order": "none"}, "notes_on_the_results": {"notes": ["Charges from +1 to −1 were calculated, in a supercell of 54 atoms whose images lie 11.0 Å apart. There, at one mean-value k-point, away from Γ, VASP relaxed nine defect structures with PBEsol, and then, with r²SCAN+rVV10, the best at each charge that the defect held. A relaxation stops, often at its first step in the second functional, once it is predicted to gain under 4 meV more in the first or 8 meV in the second, and that gain is counted. One that runs out of steps may have up to 50 meV left. The size correction (after Kumagai and Oba) uses a static permittivity of 15.1 to 17.9 by axis. Of two sites it is on the one that is lowest at a charge of −1, by 1.16 eV in PBEsol. Its other charges were started only there, and on another site its levels may differ.", "VASP then ran HSE06 on two of the defect's structures and on the perfect cell, with the atoms held. Those are the states that were stable in r²SCAN or might become so, and the hybrid hasn't tested any other charge. The valence-band top is the perfect cell's highest level, moved by r²SCAN's step from its k-point to the true top, and the gap of 0.8 eV is HSE06's by our DFT code.", "As the Fermi level rises through the gap, the defect's charge goes from 0 to −1. (0/−1) is shallow: no deeper state of its hole was found, and a hydrogen-like model with a calculated band mass of 0.73 free-electron masses binds it by roughly 0.035 eV. No positive state was found to be stable in the gap.", "Counting from the valence-band top, the study from r²SCAN+rVV10's energies, in the same gap, has (0/−1) shallow, about 0.035 eV from the valence-band top by a hydrogen-like model.", "At a charge of −1, it has 3 Al at 2.01 Å, 1 Ca at 3.20 Å and 2 Ba at 3.50 to 3.54 Å, where As had 3 Al at 2.55 to 2.58 Å, 1 Ca at 3.17 Å and 3 Ba at 3.46 to 3.54 Å (of which 1 Ba is now 4.01 Å away), and lies 0.5 Å off the site.", "In HSE06 some of the charge is in a band at a charge of 0, so that state is left out.", "These further numbers aren't settled. A state at a charge of 0 isn't counted, since some of the charge is in a band. If it is counted, then by HSE06's own states, at 0 and −1, (0/−1) lies 0.21 eV above the valence-band top. The energy of so spread a hole depends on the cell. At its one k-point, the perfect crystal's highest filled level lies 0.03 eV below the valence-band top, and the hole gains up to 0.09 eV by exchange with itself.", "The remaining notes are on the crystal's structure and ground state.", "At its size, the gap in r²SCAN+rVV10 is typically 20 to 40% too narrow, by our tests, and can be under half the real one."], "on_the_method": {"known_error": "Only two deep acceptors' levels were checked, which were 0.06 and 0.13 eV deeper than measured."}}, "run_times": {"this_property": ["Our DFT code, r²SCAN single point, 2 runs (9 atoms): 9 s (48 k-points) and 16 s (160 k-points) on 4 vCPUs (AMD EPYC).", "Our DFT code, r²SCAN single point with band energies (9 atoms, 96 k-points, bands at 178 k-points): 15 s on 16 vCPUs (AMD EPYC).", "Our DFT code, r²SCAN single point with band energies, 2 runs (9 atoms, 96 k-points): 19 s (bands at 32 k-points) and 19 s (bands at 26 k-points) on 4 vCPUs (AMD EPYC).", "Our DFT code, HSE06 single point with band energies (9 atoms, 80 k-points, bands at 2 k-points): 2.4 min on 16 vCPUs (AMD EPYC).", "Our DFT code, r²SCAN single point with band energies (9 atoms, 80 k-points, bands at 4 k-points): 10 s on 4 vCPUs (AMD EPYC).", "Our DFT code, r²SCAN DFPT Γ-point phonons, permittivity and Born charges with their ground state (9 atoms, 160 k-points, further k-points of its own for the field's response): 95 s on 16 vCPUs (AMD EPYC).", "pydefect, finite-size charge corrections, 9 runs: 2 s each on 4 vCPUs (Intel Xeon), summing to 18 s.", "Its runs, timed or not, include those on the perfect crystal, and the semilocal search for the defect's structures."]}}